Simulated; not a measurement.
{"formula": "CsNpCl6", "space_group": "R-3m", "property": "refractive index and optical absorption", "method": {"name": "r²SCAN+rVV10 by independent particles, moved to HSE06's gap, without excitons, local fields, phonons or spin–orbit coupling", "program": "dft", "known_error": "We have no test on magnets, and in our tests on 54 other crystals with direct gaps over 1.2 eV, it missed the refractive index measured below the gap by 3% on average."}, "notes": ["Spin–orbit coupling, which is left out, splits a partly filled f shell, and may change the gap and this spectrum markedly.", "The onsets share the error of HSE06's gap. We have no test on such magnets, and in our tests on four magnetic dioxides of actinides HSE06 missed the measured gap by 0.3 eV on average.", "The remaining notes are on the crystal's structure and ground state.", "A partly filled 5f shell has several states in r²SCAN, and a calculation can end in one that is up to 0.1 eV per atom above the lowest, with another gap and another ranking of the magnetic orders.", "The ground state's moments on neptunium are the spins alone, without the orbital moments that spin–orbit coupling brings. The real moments on neptunium, and their order, may be quite different, or they may vanish.", "r²SCAN puts the filled 5f levels of neptunium too high and the empty ones too low, so the real gap may be much wider than r²SCAN's, as it was by 1.5 to 2 eV in our tests of three dioxides.", "With spin–orbit coupling a gap in r²SCAN+rVV10 is usually too narrow, so it needn't be nearer the real one than the gap without.", "r²SCAN+rVV10 can choose the wrong magnetic order, or give one to a crystal that really has none."], "caution": "Some of these results are doubtful; see the notes after them.", "structure": {"cell": {"a": 6.959, "c": 19.218}, "sites": [["Cs", "3a", 0, 0, 0], ["Np", "3b", 0, 0, 0.5], ["Cl", "18h", 0.1685, 0.8315, 0.4231]], "relaxed_in": "r²SCAN+rVV10", "starting_structure": "a calculated one from the Alexandria database"}, "values": {"refractive_index_at_long_wavelengths": 1.8, "electronic_permittivity": 3.23, "refractive_index_at_589_nm": 1.86, "refractive_index_at_589_nm_by_polarisation": {"across c": 1.86, "along c": 1.85}, "birefringence_at_long_wavelengths": 0.012, "birefringence_at_589_nm": 0.021, "abbe_number": 15, "onset_of_direct_absorption_at_1_per_μm_eV": 2.8, "onset_above_band_gap_eV": 0.14, "onset_of_direct_absorption_at_10_per_μm_eV": 3.7, "direct_absorption_at_589_nm_per_μm": 0, "efficiency_of_an_ideal_solar_cell_0.5_μm_thick_by_direct_absorption_percent": 3.4}, "ground_state": {"method": "r²SCAN+rVV10", "program": "dft", "energy_above_hull_meV_per_atom": 36, "magnetic_order": "antiferromagnetic"}, "notes_on_the_results": {"notes": ["Every transition is moved up by 1.62 eV, which makes the least direct gap 2.76 eV, as in HSE06. The band gap in HSE06 is 2.67 eV, and without phonons nothing is absorbed between the two.", "The transition across r²SCAN+rVV10's least direct gap is forbidden or nearly so: its Kane energy 2|p|²/m is under 0.01 eV. No transition at that point up to 3.0 eV higher has a mean Kane energy of 1 eV.", "Some polarisation reaches 1 per μm at 2.78 eV, and at 3.59 eV all of them do, a spread of 0.81 eV. By axis, it is first reached at 2.79 eV across c and 3.59 eV along c. In between, the strongest absorption falls back to 0.02 per μm, at 3.42 eV.", "Up to 10 eV, the mean ε₂, smoothed by 0.1 eV, has 5 peaks, of which the lowest in energy and the most prominent are 2.1 at 3.8 eV, 2.5 at 6.0 eV, 1.9 at 6.9 eV and 2.7 at 9.0 eV.", "Sunlight (AM1.5G) offers 4.3 mA/cm² above the band gap of 2.67 eV, of which a film 500 nm thick on a mirror, with no reflection at its front, absorbs 1.6 by direct transitions. With only the radiative loss of a perfect absorber with that gap, a film's efficiency would be 3.4%. That is as uncertain as the absorption near the edge.", "The shift exceeds the gap that it corrects, so the strength of the absorption near the edge is uncertain. Where that absorption is strong, the index is uncertain too, even at long wavelengths. In a magnet one shift for all transitions is crude, and those within an ion's own shell, which colour many such crystals, are missing. With Np, spin–orbit coupling could lower the edge by anything from almost nothing to about 1.2 eV, and no value from this spectrum is corrected for that. If p, d or f levels of Np form a band edge, spin–orbit coupling mixes them, which can brighten a weak or forbidden transition, though not one that parity forbids, and can shrink the spread between polarisations. r²SCAN+rVV10 misplaces the f levels of Np, so the transitions from or to them are unreliable.", "The order of its spins splits polarisations that the given structure makes alike, so the spread of the onsets is unsure, and the birefringence may owe something to that order.", "The remaining notes are on the crystal's structure and ground state.", "Another structure of this formula, one from Alexandria in space group R-3m too but with its atoms arranged differently, lies 28 meV per atom below the crystal."]}, "run_times": {"this_property": ["HSE06 single point with band energies (16 atoms, 18 k-points, bands at 7 k-points, spin-polarised): 6.8 min on 16 vCPUs (AMD EPYC).", "HSE06 single point with band energies (16 atoms, 18 k-points, bands at 7 k-points, spin-polarised): 6.8 min on 32 vCPUs (Intel Xeon).", "PBEsol+U single point, 2 runs (16 atoms, 8 k-points, spin-polarised): 34 to 71 s each on 4 vCPUs (Intel Xeon).", "PBEsol+U search for the lowest filling of the orbitals (16 atoms, 8 k-points, spin-polarised, light settings): 2.2 min on 4 vCPUs (Intel Xeon).", "r²SCAN+rVV10 single point with independent-particle optics, 2 runs (16 atoms, 100 k-points, spin-polarised): 2.3 min (1 k-point for the optics, 51 empty bands) and 34 min (117 empty bands, k·p interpolation between the k-points) on 16 vCPUs (Intel Xeon).", "Together these used 15 vCPU-hours."]}}